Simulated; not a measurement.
{"formula": "BaCaGeSe4", "space_group": "P2_1/m", "property": "band gap", "method": {"name": "HSE06, without phonons or spin–orbit coupling, but for the values that name the coupling", "program": "dft", "known_error": "In our tests on 150 semiconductors to which it gave 1 to 4 eV, HSE06 missed the measured gap by 0.3 eV on average, and was up to about 1 eV too narrow in ionic ones."}, "notes": ["Coordinates of k are in the reciprocal axes of the conventional cell."], "values": {"band_gap_eV": 2.42, "gap_type": "indirect", "valence_top_at": "Γ", "conduction_bottom_at": "zone-boundary point k = (0.5, 0, 0)", "least_direct_gap_eV": 2.59, "least_direct_gap_at": "Γ", "band_gap_with_spin_orbit_eV": 2.39}, "structure": {"cell": {"a": 6.888, "b": 7.008, "c": 8.628, "beta": 107.53}, "sites": [["Ba", "2e", 0.2515, 0.25, 0.0622], ["Ca", "2e", 0.2369, 0.25, 0.5585], ["Ge", "2e", 0.7802, 0.25, 0.6819], ["Se", "2e", 0.575, 0.25, 0.4137], ["Se", "2e", 0.5924, 0.25, 0.869], ["Se", "4f", 0.0062, 0.5088, 0.7316]], "relaxed_in": "r²SCAN+rVV10", "starting_structure": "a calculated one from the Alexandria database"}, "ground_state": {"method": "r²SCAN+rVV10", "program": "dft", "energy_above_hull_meV_per_atom": 31, "band_gap_eV": 1.91, "magnetic_order": "none"}, "notes_on_the_results": {"notes": ["The gap with spin–orbit coupling is HSE06's, less the 0.03 eV that the coupling takes from the gap in r²SCAN on this structure."]}, "run_times": {"this_property": ["HSE06 single point with band energies (14 atoms, 24 k-points, bands at 2 k-points): 34 s on 16 vCPUs (AMD EPYC).", "r²SCAN single point, 2 runs (14 atoms): 14 s (24 k-points) and 31 s (96 k-points) on 4 vCPUs (AMD EPYC).", "r²SCAN single point with band energies (14 atoms, 24 k-points, bands at 76 k-points): 15 s on 16 vCPUs (AMD EPYC).", "r²SCAN single point with band energies (14 atoms, 24 k-points, bands at 10 k-points): 17 s on 4 vCPUs (AMD EPYC).", "r²SCAN+SOC single point with band energies (14 atoms, 24 k-points, with a search for the band edges over many further k-points): 23 s on 16 vCPUs (AMD EPYC).", "Together these used 23 vCPU-minutes.", "Of these, the runs added for a study of the band edges with spin–orbit coupling (methods run: r²SCAN, r²SCAN+SOC) used 14 vCPU-minutes.", "A calculation may also rest on runs that weren't added for it."]}}